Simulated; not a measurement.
{"formula": "Na3AlS3", "space_group": "P2_1/c", "property": "refractive index and optical absorption", "method": {"name": "r²SCAN by independent particles, moved to HSE06's gap, without excitons, local fields, phonons or spin–orbit coupling", "program": "dft", "known_error": "In our tests on 54 crystals with direct gaps over 1.2 eV, it missed the refractive index measured below the gap by 3% on average, while Abbe numbers were about a quarter too high, and absorption near the edge was often only half the measured."}, "notes": ["The remaining notes are on the crystal's structure and ground state.", "The gap in r²SCAN is typically 20 to 30% too narrow, by our tests."], "values": {"refractive_index_at_long_wavelengths": 1.92, "electronic_permittivity": 3.69, "refractive_index_at_589_nm": 1.98, "refractive_index_at_589_nm_by_polarisation": {"at 36° from a": 1.95, "at 45° from c": 1.99, "along b": 1.99}, "birefringence_at_long_wavelengths": 0.035, "birefringence_at_589_nm": 0.04, "abbe_number": 23, "onset_of_direct_absorption_at_1_per_μm_eV": 4.4, "onset_above_band_gap_eV": 0.33, "onset_of_direct_absorption_at_10_per_μm_eV": 5.1, "direct_absorption_at_589_nm_per_μm": 0, "efficiency_of_an_ideal_solar_cell_0.5_μm_thick_by_direct_absorption_percent": 0.0}, "structure": {"cell": {"a": 13.619, "b": 12.053, "c": 7.61, "beta": 98.96}, "sites": [["Na", "4e", 0.0133, 0.2481, 0.0014], ["Na", "4e", 0.1941, 0.5165, 0.5828], ["Na", "4e", 0.2403, 0.6937, 0.0375], ["Na", "4e", 0.2438, 0.1731, 0.4954], ["Na", "4e", 0.3662, 0.088, 0.8898], ["Na", "4e", 0.4742, 0.7363, 0.9207], ["Al", "4e", 0.0733, 0.5063, 0.1748], ["Al", "4e", 0.4347, 0.0216, 0.3197], ["S", "4e", 0.0974, 0.5041, 0.8817], ["S", "4e", 0.1228, 0.6664, 0.3003], ["S", "4e", 0.147, 0.1415, 0.8091], ["S", "4e", 0.371, 0.1848, 0.2376], ["S", "4e", 0.3877, 0.6097, 0.6202], ["S", "4e", 0.3957, 0.5323, 0.0898]], "relaxed_in": "r²SCAN", "starting_structure": "a measured one from the Crystallography Open Database"}, "ground_state": {"method": "r²SCAN", "program": "dft", "energy_above_hull_meV_per_atom": 0, "magnetic_order": "none"}, "notes_on_the_results": {"notes": ["Every transition is moved up by 0.42 eV, which makes the least direct gap 4.07 eV, as in HSE06. That is also its band gap.", "The transition across r²SCAN's least direct gap, at Γ, is weak: its Kane energy 2|p|²/m is 0.02 eV, as a mean over polarisations. That is summed over the 3 transitions within about 0.03 eV of the lowest. The first transition at that point whose mean Kane energy is 1 eV or more lies 0.31 eV higher.", "Direct absorption that is under 1 per μm, but can still matter in a thick piece, begins at the least direct gap of 4.07 eV.", "Some polarisation reaches 1 per μm at 4.33 eV, and at 4.52 eV all of them do, a spread of 0.18 eV. The first polarisation lies at 34° from a and the last at 26° from c, 90° apart.", "Up to 11 eV, the mean ε₂, smoothed by 0.1 eV, has a peak of 7.2 at 7.8 eV.", "The onsets share the error of HSE06's gap. In our tests on crystals other than halides to which it gave 4 to 6 eV, HSE06 missed 14 measured band gaps by 0.4 eV on average, nearly always too narrow, and 28 edges of absorption by as much, either way."]}, "run_times": {"this_property": ["HSE06 single point with band energies (56 atoms, 4 k-points, bands at 7 k-points): 80 s on 32 vCPUs (Intel Xeon).", "r²SCAN single point with independent-particle optics (56 atoms, 16 k-points, 8-point k-mesh for the optics, 422 bands, k·p interpolation between the k-points): 3.4 min on 16 vCPUs (Intel Xeon).", "r²SCAN single point with independent-particle optics (56 atoms, 16 k-points, 1 k-point for the optics, 118 empty bands): 51 s on 16 vCPUs (Intel Xeon).", "Together these used 1.8 vCPU-hours."]}}